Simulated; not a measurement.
{"formula": "CdZnTiO4", "space_group": "Cmcm", "property": "refractive index and optical absorption", "method": {"name": "r²SCAN by independent particles, moved to HSE06's gap, without excitons, local fields, phonons or spin–orbit coupling", "program": "dft", "known_error": "In our tests on 54 crystals with direct gaps over 1.2 eV, it missed the refractive index measured below the gap by 3% on average, while Abbe numbers were about a quarter too high, and absorption near the edge was often only half the measured."}, "notes": ["The onsets share the error of HSE06's gap. In our tests on 35 oxides of early transition metals to which it gave over 4 eV, HSE06's gap was always wider than the measured one, mostly an edge of absorption, by 1.0 eV on average.", "The remaining notes are on the crystal's structure and ground state.", "In a wide-gap oxide of Ti, V, Nb, Ta, Mo or W, the gap in r²SCAN is typically 0 to 15% below the measured edge of absorption, by our tests."], "values": {"refractive_index_at_long_wavelengths": 1.99, "electronic_permittivity": 3.95, "refractive_index_at_589_nm": 2.03, "refractive_index_at_589_nm_by_polarisation": {"along a": 1.98, "along b": 2.05, "along c": 2.07}, "birefringence_at_long_wavelengths": 0.086, "birefringence_at_589_nm": 0.09, "abbe_number": 32, "onset_of_direct_absorption_at_1_per_μm_eV": 4.82, "onset_above_band_gap_eV": 0.66, "onset_of_direct_absorption_at_10_per_μm_eV": 5.48, "direct_absorption_at_589_nm_per_μm": 0, "efficiency_of_an_ideal_solar_cell_0.5_μm_thick_by_direct_absorption_percent": 0.0}, "structure": {"cell": {"a": 6.087, "b": 9.168, "c": 6.446}, "sites": [["Cd", "4a", 0, 0, 0], ["Zn", "4c", 0, 0.342, 0.25], ["Ti", "4c", 0, 0.6428, 0.25], ["O", "8f", 0, 0.2492, 0.5148], ["O", "8g", 0.2273, 0.5098, 0.25]], "relaxed_in": "r²SCAN", "starting_structure": "a calculated one from the Alexandria database"}, "ground_state": {"method": "r²SCAN", "program": "dft", "energy_above_hull_meV_per_atom": 83, "magnetic_order": "none"}, "notes_on_the_results": {"notes": ["Every transition is moved up by 1.07 eV, which makes the least direct gap 4.40 eV, as in HSE06. The band gap in HSE06 is 4.16 eV, and without phonons nothing is absorbed between the two.", "The transition across r²SCAN's least direct gap, at Γ, is forbidden or nearly so: its Kane energy 2|p|²/m is under 0.01 eV. The first transition at that point whose mean Kane energy is 1 eV or more lies 1.24 eV higher.", "Direct absorption that is under 1 per μm, but can still matter in a thick piece, begins at the least direct gap of 4.40 eV.", "Some polarisation reaches 1 per μm at 4.73 eV, and at 5.03 eV all of them do, a spread of 0.30 eV. By axis, it is first reached at 4.73 eV along a, 5.03 eV along b and 4.99 eV along c.", "Up to 11 eV, the mean ε₂, smoothed by 0.1 eV, has peaks of 6.5 at 7.3 eV and 6.4 at 8.1 eV."]}, "run_times": {"this_property": ["HSE06 single point with band energies (14 atoms, 36 k-points, bands at 4 k-points): 7 s on 16 vCPUs (AMD EPYC).", "r²SCAN single point with independent-particle optics (14 atoms, 90 k-points, 119 bands, k·p interpolation between the k-points): 1.7 min on 4 vCPUs (Intel Xeon).", "r²SCAN single point with independent-particle optics (14 atoms, 90 k-points, 1 k-point for the optics, 32 empty bands): 33 s on 4 vCPUs (Intel Xeon).", "Together these used 11 vCPU-minutes."]}}